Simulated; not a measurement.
{"formula": "Mg4Zn7", "space_group": "C2/m", "property": "orbital make-up of the electronic states", "method": {"name": "r²SCAN, with Löwdin's projections of the states", "program": "our DFT code", "known_error": "In our tests on 61 crystals, our DFT code and VASP agreed within 0.05 eV on a centre and 1 point on a share nine times in ten, but another choice of orbitals often changes a share by 10 to 60% of itself, and typically moves a centre by 0.1 eV, or by 0.3 for an early metal's d and 0.7 for a metal's p."}, "notes": ["Our DFT code projects the states on free atoms' orbitals, made orthogonal by Löwdin's method, and our own script averages over energy, so counts and shares are approximate.", "A shell's centre is the mean energy of the middle 80% of its filled states, over all its element's atoms, and its marks are the means around their 10% and 90% points. Its count includes its share of the bonds, so a formally empty shell has one too.", "In our tests against measurement (in arXiv:1505.05245 and arXiv:2007.11150), r²SCAN put the d states of Zn and Cd 1.6 to 3.2 eV too high.", "Energies are from the Fermi level, and states are counted down to −17 eV. A shell may have gaps between its marks, so its centre is a mean and needn't be a level. Weight in a distant band can pull a mark far out, and the centre too.", "Densities of states are of both spins, and are converged to about 5%, except beside narrow peaks and in dips. Those at the Fermi level are averaged over about 0.1 eV, so beside a steep edge they take in its tail."], "caution": "Some of these results are doubtful; see the notes after them.", "structure": {"cell": {"a": 25.517, "b": 5.124, "c": 14.02, "beta": 102.64}, "sites": [["Mg", "4i", 0.0079, 0, 0.4049], ["Mg", "4i", 0.0351, 0, 0.2134], ["Mg", "4i", 0.125, 0, 0.5978], ["Mg", "4i", 0.1608, 0, 0.2477], ["Mg", "4i", 0.1773, 0, 0.8231], ["Mg", "4i", 0.2142, 0, 0.4729], ["Mg", "4i", 0.3038, 0, 0.8521], ["Mg", "4i", 0.3587, 0, 0.0776], ["Mg", "4i", 0.4421, 0, 0.4541], ["Mg", "4i", 0.4846, 0, 0.1032], ["Zn", "2a", 0, 0, 0], ["Zn", "4e", 0.25, 0.25, 0], ["Zn", "4i", 0.0781, 0, 0.9071], ["Zn", "4i", 0.1689, 0, 0.0351], ["Zn", "4i", 0.2589, 0, 0.1625], ["Zn", "4i", 0.3119, 0, 0.6408], ["Zn", "4i", 0.3306, 0, 0.4648], ["Zn", "4i", 0.35, 0, 0.2878], ["Zn", "4i", 0.4028, 0, 0.7691], ["Zn", "4i", 0.4816, 0, 0.678], ["Zn", "8j", 0.069, 0.2478, 0.7457], ["Zn", "8j", 0.088, 0.2546, 0.0715], ["Zn", "8j", 0.1067, 0.2406, 0.3965], ["Zn", "8j", 0.2321, 0.2458, 0.6742]], "relaxed_in": "r²SCAN", "starting_structure": "a measured one from the Crystallography Open Database"}, "values": {"filled_shells": {"Zn 3d": {"electrons_per_atom": 10.0, "centre_eV": -7.96, "lower_mark_eV": -8.5, "upper_mark_eV": -7.4}}, "states_at_the_fermi_level_per_eV_per_atom": 0.22, "mean_states_per_eV_per_atom_in_ranges_from_the_fermi_level": {"−1.5 to 0 eV": 0.26, "−0.3 to 0 eV": 0.23, "0 to 0.3 eV": 0.23, "0 to 1.5 eV": 0.28}, "shares_at_the_fermi_level_percent": {"Zn 3d": 2, "the rest": 98}, "states_at_the_fermi_level_per_eV_per_atom_of_its_element": {"Zn 3d": 0.005}}, "ground_state": {"method": "r²SCAN", "program": "our DFT code", "energy_above_hull_meV_per_atom": 3, "magnetic_order": "none"}, "notes_on_the_results": {"notes": ["Within 1.5 eV of the Fermi level the density of states, per eV and atom and averaged over about 0.1 eV, is highest (0.33) at +1.20 eV. Within 1.5 eV of the Fermi level it is lowest (0.21) at −0.05 eV.", "The rest of the states lies in shells that aren't named, such as most elements' outer s, or in no orbital, as between the atoms. At the Fermi level it is so large that the named shells are a poor description. Most metals' empty p shells aren't projected on, so their neighbours' counts and shares take in part of that weight.", "The remaining notes are on the crystal's structure and ground state.", "Its volume ends 6% smaller than in the measured structure from which it began, which is beyond the usual error."]}, "run_times": {"this_property": ["Our DFT code, r²SCAN single point with density of states (55 atoms, 147 k-points, 845-point k-mesh for the density of states): 16 min on 16 vCPUs (AMD EPYC)."]}}